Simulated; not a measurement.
{"formula": "CsRbRuF6", "space_group": "P312", "property": "magnetic ordering temperature, exchange couplings and magnons", "method": {"name": "r²SCAN fit to collinear orders' energies, with a classical Monte Carlo", "program": "The DFT code and UppASD 6.0.2", "known_error": "On insulators in our tests, it came within a quarter of the measured ordering temperature for 8 of 17, and was mostly too high."}, "notes": ["These values belong to the calculated collinear order, which may well not be the real one, and another order would have others.", "The couplings are from the energies of collinear orders, with the relaxed crystal held. 14 runs were made, in cells of up to 36 atoms. The k-meshes have 24 to 48 points. The order's distortion, which is averaged out of the structure, is left out of these runs too. It lowers the calculated order, so the model can understate that order's stability and its ordering temperature.", "The Curie–Weiss temperature is much rougher than an ordering temperature, and can have the wrong sign where couplings compete.", "With the same couplings, quantum spins S would have mean-field and Curie–Weiss temperatures (S + 1)/S times as large as these classical ones.", "The remaining notes are on the crystal's structure and ground state.", "r²SCAN can choose the wrong magnetic order, or give one to a crystal that really has none."], "caution": "Some of these results are doubtful; see the notes after them.", "structure": {"cell": {"a": 6.493, "c": 5.67}, "sites": [["Cs", "1a", 0, 0, 0], ["Rb", "1d", "1/3", "2/3", 0.5], ["Ru", "1f", "2/3", "1/3", 0.5], ["F", "6l", 0.4228, 0.0911, 0.6963]], "relaxed_in": "r²SCAN", "starting_structure": "a calculated one from the Alexandria database"}, "values": {"curie_temperature_K": null}, "ground_state": {"method": "r²SCAN", "program": "dft", "energy_above_hull_meV_per_atom": 67, "magnetic_order": "ferromagnetic", "kind_of_order_is_decided_in_this_method": false}, "notes_on_the_results": {"notes": ["Those differ slightly, which adds to the error of any difference between the runs, and can by itself fail a check.", "The fit is too poor for any of the figures below to be given as a value. Such a misfit comes from couplings of more than two spins, from orbitals that are filled differently in different orders, or from longer couplings than could be fitted.", "They are fitted to E = −Σ J e·e over pairs of unit vectors, so a positive J favours parallel spins. There are 4 couplings, out to 8.6 Å, which take in those of longer bonds. Of the couplings, 3 are too small to tell from none, and taken as none. The fit misses the energies by 3.0 meV per spin, where those energies span 9.1 meV per spin. The spins are Ru 2.0 μB, by the orders' net moments.", "The chief couplings in meV, each with the first atom's number of such neighbours: Ru–Ru −0.69 (6 at 8.62 Å).", "All of one atom's couplings add up to: Ru −4.15 meV.", "Cooled in UppASD, the model ends in a spiral or canted state, 4.1 meV per spin below this order. In that state the Ru–Ru pairs at 8.62 Å that are parallel in this order have a mean cosine of −1.00. The gain is under twice what the fit misses its own energies by, so it doesn't show which state is really lower.", "In a classical Monte Carlo (UppASD) the cooled state orders at 12 K, against 16 K in mean field. That state isn't the collinear order that was calculated. The order's stiffness depends on distant couplings, which stand in for all longer ones, so the Monte Carlo's figure is rough. The Curie–Weiss temperature is −16 K for these classical spins.", "The remaining notes are on the crystal's structure and ground state.", "The magnetic order is undecided, since the lowest states are too close to rank with confidence.", "A distortion to a lower symmetry strains the crystal by up to 0.6% and shifts atoms by up to 0.04 Å, which is averaged out in the structure that is given.", "Without a U, the gap in r²SCAN of a compound with moments on an open d shell can be several times too narrow.", "The ground state leaves out spin–orbit coupling, which is strong on Ru, and can change or remove the moments, and with them the order and any gap."]}, "run_times": {"this_property": ["r²SCAN single point, 2 runs (18 atoms, 48 k-points, spin-polarised): 38 to 75 s each on 4 vCPUs (Intel Xeon).", "r²SCAN single point, 12 runs (spin-polarised): from 15 s (18 atoms, 48 k-points) to 96 s (36 atoms, 24 k-points) on 16 vCPUs, summing to 8.6 min.", "UppASD, classical Heisenberg Monte Carlo temperature scan with the model's ground state (1 spin and 3 couplings per cell, supercells of some thousands of spins): 19 s on 16 vCPUs (AMD EPYC).", "Together these used 2.5 vCPU-hours."]}}